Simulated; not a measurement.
{"formula": "Zr2V3Fe", "space_group": "P6_3/mmc", "property": "plasma frequency and Fermi velocity", "method": {"name": "r²SCAN", "program": "The DFT code and BoltzTraP2 26.3.1", "known_error": "In our tests on 28 metals, its plasma frequencies missed the measured ones by 13% in the median and were mostly too high, most of all in the magnets Fe and FeSn, at 1.7 and 2.6 times the measured."}, "notes": ["BoltzTraP2 interpolated the bands from 236 irreducible k-points. The sums over the Fermi surface are at 300 K, without spin–orbit coupling. The plasma frequency is Drude's, unscreened. All electrons are taken to have one mean free path λ, which isn't calculated. Correlations that make electrons heavier are left out.", "These are the figures of the magnetic order that is given, and can change much with that order.", "The remaining notes are on the crystal's structure and ground state.", "r²SCAN puts the magnetic metals Cr, Fe and Co too low in energy beside many of their compounds, so one that has been made can seem unstable, most of all where that element is among its competing phases.", "r²SCAN can give a metal moments that are too large, or that the real one lacks, and can choose the wrong order."], "caution": "The crystal's structure or ground state is in some doubt; see the notes after the results.", "structure": {"cell": {"a": 5.287, "c": 8.059}, "sites": [["Zr", "4f", "1/3", "2/3", 0.0579], ["V", "6h", 0.8323, 0.6646, 0.25], ["Fe", "2a", 0, 0, 0]], "relaxed_in": "r²SCAN", "starting_structure": "a guess, made by putting other elements into another crystal's structure, and relaxing or resizing it with learned potentials"}, "values": {"plasma_frequency_eV": 2.1, "rms_fermi_velocity_1e5_m_per_s": 1.82, "resistivity_times_mean_free_path_1e-16_ohm_m2": 21.8, "lowest_plasma_frequency_eV": 1.97, "highest_plasma_frequency_eV": 2.16, "resistivity_times_mean_free_path_along_best_axis_1e-16_ohm_m2": 20.8, "resistivity_times_mean_free_path_along_worst_axis_1e-16_ohm_m2": 24.1}, "ground_state": {"method": "r²SCAN", "program": "dft", "energy_above_hull_meV_per_atom": 7, "magnetic_order": "antiferromagnetic"}, "notes_on_the_results": {"notes": ["The plasma frequency is 2.16 eV in the ab plane and 1.97 along c, with a root mean square of 2.10. On their own k-mesh, these sums have 0.83 states per eV and atom at the Fermi level.", "The resistivity times λ is 20.8 × 10⁻¹⁶ Ω m² in the ab plane and 24.1 along c, with a harmonic mean of 21.8.", "The remaining notes are on the crystal's structure and ground state.", "In its magnetic order, a distortion strains the crystal by up to 0.3%, which is averaged out in the structure that is given."]}, "run_times": {"this_property": ["r²SCAN single point with band energies, 7 runs (24 atoms, 300 k-points, spin-polarised): from 61 s (bands at 45 k-points) to 2.3 min (bands at 160 k-points) on 16 vCPUs (AMD EPYC), summing to 13 min.", "BoltzTraP2, band interpolation and Boltzmann transport, 3 runs (24 atoms): from 4 s (34 bands, 45 irreducible k-points) to 5 s (36 bands, 236 irreducible k-points) on 4 vCPUs (AMD EPYC), summing to 13 s.", "Together these used 3.4 vCPU-hours."]}}